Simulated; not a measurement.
{"formula": "Sr3Th2UN6", "space_group": "C2/m", "property": "plasma frequency and Fermi velocity", "method": {"name": "r²SCAN", "program": "The DFT code and BoltzTraP2 26.3.1", "known_error": "In our tests on 28 metals, its plasma frequencies missed the measured ones by 13% in the median and were mostly too high, most of all in the magnets Fe and FeSn, at 1.7 and 2.6 times the measured."}, "notes": ["BoltzTraP2 interpolated the bands from 3145 irreducible k-points. The sums over the Fermi surface are at 300 K, without spin–orbit coupling. The plasma frequency is Drude's, unscreened. All electrons are taken to have one mean free path λ, which isn't calculated. Correlations that make electrons heavier are left out.", "In reality an actinide's 5f bands are much changed by spin–orbit coupling and by correlation, which are left out, so these figures are only a rough guide wherever those bands reach the Fermi level.", "These are the figures of the magnetic order that is given, and can change much with that order.", "The remaining notes are on the crystal's structure and ground state.", "A partly filled 5f shell has several states in r²SCAN, and a calculation can end in one that is up to 0.1 eV per atom above the lowest, with another gap and another ranking of the magnetic orders. In our tests, r²SCAN's volumes for metals with moments on uranium ran from 4% too small to 7% too large. In our tests against measurement, r²SCAN bound U₂N₃ too strongly, by 0.12 to 0.15 eV per atom, though it had UN's formation energy right.", "r²SCAN can give a metal moments that are too large, or that the real one lacks, and can choose the wrong order."], "caution": "The crystal's structure or ground state is in some doubt; see the notes after the results.", "structure": {"cell": {"a": 6.347, "b": 10.993, "c": 6.379, "beta": 109.38}, "sites": [["Sr", "2a", 0, 0, 0], ["Sr", "4g", 0, 0.3353, 0], ["Th", "4h", 0, 0.1668, 0.5], ["U", "2d", 0, 0.5, 0.5], ["N", "4i", 0.2545, 0, 0.7021], ["N", "8j", 0.2239, 0.3437, 0.7025]], "relaxed_in": "r²SCAN", "starting_structure": "a calculated one from the Alexandria database"}, "values": {"plasma_frequency_eV": 2.0, "rms_fermi_velocity_1e5_m_per_s": 3.17, "resistivity_times_mean_free_path_1e-16_ohm_m2": 40.6, "lowest_plasma_frequency_eV": 1.69, "highest_plasma_frequency_eV": 2.4, "resistivity_times_mean_free_path_along_best_axis_1e-16_ohm_m2": 31.8, "resistivity_times_mean_free_path_along_worst_axis_1e-16_ohm_m2": 51.0}, "ground_state": {"method": "r²SCAN", "program": "dft", "energy_above_hull_meV_per_atom": 0, "magnetic_order": "antiferromagnetic", "kind_of_order_is_decided_in_this_method": false}, "notes_on_the_results": {"notes": ["The plasma frequency is 2.40 eV at 13° from [101], 1.85 at 13° from [10−1] and 1.69 along b, with a root mean square of 2.00. On their own k-mesh, these sums have 0.27 states per eV and atom at the Fermi level.", "The resistivity times λ is 31.8 × 10⁻¹⁶ Ω m² at 7° from [101], 43.7 at 7° from [10−1] and 51.0 along b, with a harmonic mean of 40.6.", "The remaining notes are on the crystal's structure and ground state.", "The ground state's moments on uranium are the spins alone, without the orbital moments that spin–orbit coupling brings. The real moments on uranium, and their order, may be quite different, and in many such metals they vanish.", "The magnetic order is undecided, since the lowest states are too close to rank with confidence.", "The ground state's Fermi level lies about 0.6 eV above a gap of about 0.4 eV, with 2 electrons between them for every 24 atoms. DFT can miss strong correlation in the 5f bands of uranium, so the real states at the Fermi level may be quite different."]}, "run_times": {"this_property": ["r²SCAN single point with band energies, 17 runs (24 atoms, 256 k-points, spin-polarised): from 52 s (bands at 352 k-points) to 3.5 min (bands at 450 k-points) on 16 vCPUs, summing to 28 min.", "BoltzTraP2, band interpolation and Boltzmann transport, 5 runs (24 atoms, 12 bands): from 3 s (72 irreducible k-points) to 47 s (3,145 irreducible k-points) on 4 vCPUs (Intel Xeon), summing to 66 s.", "Together these used 7.5 vCPU-hours."]}}